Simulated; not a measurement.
{"formula": "Na2RuO3", "space_group": "C2/c", "property": "infrared spectrum", "method": {"name": "r²SCAN, from the harmonic vibrations at Γ and the Born charges, with those charges from Berry phases, and with the electronic permittivity in HSE06", "program": "dft", "known_error": "In our tests of r²SCAN on 200 measured infrared and Raman lines of 41 crystals, half of the frequencies were within 1.6% and nine in ten within 7%, soft ones worst, but no intensity was compared with a measurement; none of those tests was on a magnet."}, "notes": ["In our tests HSE06's electronic permittivity was 5% below the measured one in MnO, and 7 to 25% below PBEsol+U's in four oxides.", "By symmetry, the optical modes are 15Ag + 18Bg, seen in Raman spectra alone; and 17Au + 19Bu, seen in infrared spectra alone.", "Only a few kinds of bond are examined in naming a mode's motion, so it may also stretch others.", "The magnetic order has less symmetry than the atoms, and the modes are averaged over its domains, so any splitting that it causes is left out.", "The lines are at their harmonic, transverse frequencies. Stability away from Γ wasn't calculated. Intensities are areas, averaged over directions and for a mole of the formula as it's written. A relative one has the largest as 100, and is null where symmetry forbids the line. Brackets give the direction of the field that is absorbed. Only the main shares of the kinetic energy are given.", "The remaining notes are on the crystal's structure and ground state.", "r²SCAN can choose the wrong magnetic order, or give one to a crystal that really has none."], "caution": "Some of these results are doubtful; see the notes after them.", "values": {"infrared_active_lines": 36, "strongest_line_cm-1": 442, "its_intensity_km_per_mol": 827, "total_intensity_km_per_mol": 3511, "highest_polar_longitudinal_frequency_cm-1": 662, "lines": [{"frequency_cm-1": 76, "symmetry": "Ag", "relative_intensity": null, "raman_active": true, "kinetic_energy": "Ru 67%, O 26%"}, {"frequency_cm-1": 77, "symmetry": "Bg", "relative_intensity": null, "raman_active": true, "kinetic_energy": "Ru 67%, O 26%"}, {"frequency_cm-1": 125, "symmetry": "Bu (⊥ b)", "relative_intensity": 0, "raman_active": false, "kinetic_energy": "Na 96%"}, {"frequency_cm-1": 130, "symmetry": "Bg", "relative_intensity": null, "raman_active": true, "kinetic_energy": "Ru 76%, O 22%"}, {"frequency_cm-1": 133, "symmetry": "Au (∥ b)", "relative_intensity": 2, "raman_active": false, "kinetic_energy": "Na 92%"}, {"frequency_cm-1": 156, "symmetry": "Au (∥ b)", "relative_intensity": 2, "raman_active": false, "kinetic_energy": "Na 90%"}, {"frequency_cm-1": 165, "symmetry": "Bu (⊥ b)", "relative_intensity": 4, "raman_active": false, "kinetic_energy": "Na 84%"}, {"frequency_cm-1": 173, "symmetry": "Bu (⊥ b)", "relative_intensity": 8, "raman_active": false, "kinetic_energy": "Na 76%"}, {"frequency_cm-1": 177, "symmetry": "Bg", "relative_intensity": null, "raman_active": true, "kinetic_energy": "Na 90%"}, {"frequency_cm-1": 181, "symmetry": "Ag", "relative_intensity": null, "raman_active": true, "kinetic_energy": "Na 99%"}, {"frequency_cm-1": 202, "symmetry": "Bu (⊥ b)", "relative_intensity": 0, "raman_active": false, "kinetic_energy": "Ru 53%, Na 43%"}, {"frequency_cm-1": 210, "symmetry": "Au (∥ b)", "relative_intensity": 1, "raman_active": false, "kinetic_energy": "Na 94%"}, {"frequency_cm-1": 212, "symmetry": "Bg", "relative_intensity": null, "raman_active": true, "kinetic_energy": "Na 82%"}, {"frequency_cm-1": 214, "symmetry": "Bg", "relative_intensity": null, "raman_active": true, "kinetic_energy": "Ru 74%, Na 20%"}, {"frequency_cm-1": 215, "symmetry": "Au (∥ b)", "relative_intensity": 0, "raman_active": false, "kinetic_energy": "Na 96%"}, {"frequency_cm-1": 219, "symmetry": "Bu (⊥ b)", "relative_intensity": 1, "raman_active": false, "kinetic_energy": "Na 78%"}, {"frequency_cm-1": 228, "symmetry": "Bu (⊥ b)", "relative_intensity": 0, "raman_active": false, "kinetic_energy": "Na 59%, Ru 36%"}, {"frequency_cm-1": 232, "symmetry": "Ag", "relative_intensity": null, "raman_active": true, "kinetic_energy": "Na 84%"}, {"frequency_cm-1": 240, "symmetry": "Bg", "relative_intensity": null, "raman_active": true, "kinetic_energy": "Na 81%"}, {"frequency_cm-1": 247, "symmetry": "Bu (⊥ b)", "relative_intensity": 2, "raman_active": false, "kinetic_energy": "Na 76%, O 16%"}, {"frequency_cm-1": 247, "symmetry": "Bg", "relative_intensity": null, "raman_active": true, "kinetic_energy": "Na 84%"}, {"frequency_cm-1": 249, "symmetry": "Ag", "relative_intensity": null, "raman_active": true, "kinetic_energy": "Na 92%"}, {"frequency_cm-1": 251, "symmetry": "Au (∥ b)", "relative_intensity": 0, "raman_active": false, "kinetic_energy": "Na 81%"}, {"frequency_cm-1": 273, "symmetry": "Au (∥ b)", "relative_intensity": 0, "raman_active": false, "kinetic_energy": "Na 73%, O 20%"}, {"frequency_cm-1": 278, "symmetry": "Bu (⊥ b)", "relative_intensity": 10, "raman_active": false, "kinetic_energy": "Na 84%"}, {"frequency_cm-1": 281, "symmetry": "Bg", "relative_intensity": null, "raman_active": true, "kinetic_energy": "Na 83%"}, {"frequency_cm-1": 289, "symmetry": "Bu (⊥ b)", "relative_intensity": 8, "raman_active": false, "kinetic_energy": "Na 76%"}, {"frequency_cm-1": 295, "symmetry": "Ag", "relative_intensity": null, "raman_active": true, "kinetic_energy": "Na 83%"}, {"frequency_cm-1": 297, "symmetry": "Au (∥ b)", "relative_intensity": 2, "raman_active": false, "kinetic_energy": "Na 54%, Ru 37%"}, {"frequency_cm-1": 301, "symmetry": "Ag", "relative_intensity": null, "raman_active": true, "kinetic_energy": "Ru 84%"}, {"frequency_cm-1": 304, "symmetry": "Au (∥ b)", "relative_intensity": 1, "raman_active": false, "kinetic_energy": "Ru 48%, Na 42%"}, {"frequency_cm-1": 304, "symmetry": "Bg", "relative_intensity": null, "raman_active": true, "kinetic_energy": "Ru 88%"}, {"frequency_cm-1": 306, "symmetry": "Bu (⊥ b)", "relative_intensity": 0, "raman_active": false, "kinetic_energy": "Ru 77%"}, {"frequency_cm-1": 374, "symmetry": "Bg", "relative_intensity": null, "raman_active": true, "kinetic_energy": "O 95%"}, {"frequency_cm-1": 376, "symmetry": "Bu (⊥ b)", "relative_intensity": 1, "raman_active": false, "kinetic_energy": "O 82%, Na 17%"}, {"frequency_cm-1": 377, "symmetry": "Bg", "relative_intensity": null, "raman_active": true, "kinetic_energy": "O 81%, Na 18%"}, {"frequency_cm-1": 377, "symmetry": "Ag", "relative_intensity": null, "raman_active": true, "kinetic_energy": "O 92%"}, {"frequency_cm-1": 384, "symmetry": "Au (∥ b)", "relative_intensity": 0, "raman_active": false, "kinetic_energy": "O 89%"}, {"frequency_cm-1": 398, "symmetry": "Bu (⊥ b)", "relative_intensity": 1, "raman_active": false, "kinetic_energy": "O 78%, Na 20%"}, {"frequency_cm-1": 409, "symmetry": "Bg", "relative_intensity": null, "raman_active": true, "kinetic_energy": "O 91%", "motion": "stretches Ru–O"}, {"frequency_cm-1": 416, "symmetry": "Bu (⊥ b)", "relative_intensity": 0, "raman_active": false, "kinetic_energy": "O 91%", "motion": "stretches Ru–O"}, {"frequency_cm-1": 425, "symmetry": "Bg", "relative_intensity": null, "raman_active": true, "kinetic_energy": "O 86%", "motion": "stretches Ru–O"}, {"frequency_cm-1": 426, "symmetry": "Ag", "relative_intensity": null, "raman_active": true, "kinetic_energy": "O 90%"}, {"frequency_cm-1": 428, "symmetry": "Bu (⊥ b)", "relative_intensity": 14, "raman_active": false, "kinetic_energy": "O 82%", "motion": "stretches Ru–O"}, {"frequency_cm-1": 430, "symmetry": "Au (∥ b)", "relative_intensity": 7, "raman_active": false, "kinetic_energy": "O 87%"}, {"frequency_cm-1": 434, "symmetry": "Ag", "relative_intensity": null, "raman_active": true, "kinetic_energy": "O 92%"}, {"frequency_cm-1": 440, "symmetry": "Ag", "relative_intensity": null, "raman_active": true, "kinetic_energy": "O 81%, Ru 17%", "motion": "stretches Ru–O"}, {"frequency_cm-1": 442, "symmetry": "Au (∥ b)", "relative_intensity": 100, "raman_active": false, "kinetic_energy": "O 75%, Ru 17%", "motion": "stretches Ru–O"}, {"frequency_cm-1": 444, "symmetry": "Bu (⊥ b)", "relative_intensity": 90, "raman_active": false, "kinetic_energy": "O 74%, Ru 19%", "motion": "stretches Ru–O"}, {"frequency_cm-1": 445, "symmetry": "Bg", "relative_intensity": null, "raman_active": true, "kinetic_energy": "O 75%, Ru 21%", "motion": "stretches Ru–O"}, {"frequency_cm-1": 445, "symmetry": "Au (∥ b)", "relative_intensity": 5, "raman_active": false, "kinetic_energy": "O 98%", "motion": "stretches Ru–O"}, {"frequency_cm-1": 446, "symmetry": "Ag", "relative_intensity": null, "raman_active": true, "kinetic_energy": "O 99%", "motion": "stretches Ru–O"}, {"frequency_cm-1": 457, "symmetry": "Bu (⊥ b)", "relative_intensity": 1, "raman_active": false, "kinetic_energy": "O 95%", "motion": "stretches Ru–O"}, {"frequency_cm-1": 461, "symmetry": "Bg", "relative_intensity": null, "raman_active": true, "kinetic_energy": "O 97%", "motion": "stretches Ru–O"}, {"frequency_cm-1": 465, "symmetry": "Au (∥ b)", "relative_intensity": 6, "raman_active": false, "kinetic_energy": "O 82%, Na 18%"}, {"frequency_cm-1": 472, "symmetry": "Bu (⊥ b)", "relative_intensity": 30, "raman_active": false, "kinetic_energy": "O 81%, Ru 15%", "motion": "stretches Ru–O"}, {"frequency_cm-1": 480, "symmetry": "Au (∥ b)", "relative_intensity": 41, "raman_active": false, "kinetic_energy": "O 94%", "motion": "stretches Ru–O"}, {"frequency_cm-1": 482, "symmetry": "Ag", "relative_intensity": null, "raman_active": true, "kinetic_energy": "O 94%", "motion": "stretches Ru–O"}, {"frequency_cm-1": 482, "symmetry": "Bg", "relative_intensity": null, "raman_active": true, "kinetic_energy": "O 98%", "motion": "stretches Ru–O"}, {"frequency_cm-1": 485, "symmetry": "Bu (⊥ b)", "relative_intensity": 0, "raman_active": false, "kinetic_energy": "O 97%", "motion": "stretches Ru–O"}, {"frequency_cm-1": 487, "symmetry": "Bg", "relative_intensity": null, "raman_active": true, "kinetic_energy": "O 98%", "motion": "stretches Ru–O"}, {"frequency_cm-1": 497, "symmetry": "Bu (⊥ b)", "relative_intensity": 80, "raman_active": false, "kinetic_energy": "O 86%", "motion": "stretches Ru–O"}, {"frequency_cm-1": 498, "symmetry": "Ag", "relative_intensity": null, "raman_active": true, "kinetic_energy": "O 92%", "motion": "stretches Ru–O"}, {"frequency_cm-1": 498, "symmetry": "Au (∥ b)", "relative_intensity": 0, "raman_active": false, "kinetic_energy": "O 92%", "motion": "stretches Ru–O"}, {"frequency_cm-1": 521, "symmetry": "Au (∥ b)", "relative_intensity": 3, "raman_active": false, "kinetic_energy": "O 100%", "motion": "stretches Ru–O"}, {"frequency_cm-1": 524, "symmetry": "Ag", "relative_intensity": null, "raman_active": true, "kinetic_energy": "O 100%", "motion": "stretches Ru–O"}, {"frequency_cm-1": 578, "symmetry": "Ag", "relative_intensity": null, "raman_active": true, "kinetic_energy": "O 100%", "motion": "stretches Ru–O"}, {"frequency_cm-1": 580, "symmetry": "Au (∥ b)", "relative_intensity": 0, "raman_active": false, "kinetic_energy": "O 96%", "motion": "stretches Ru–O"}, {"frequency_cm-1": 584, "symmetry": "Bg", "relative_intensity": null, "raman_active": true, "kinetic_energy": "O 78%, Ru 20%", "motion": "stretches Ru–O"}]}, "structure": {"cell": {"a": 5.424, "b": 9.311, "c": 10.711, "beta": 99.79}, "sites": [["Na", "4c", 0.25, 0.25, 0], ["Na", "4e", 0, 0.5854, 0.25], ["Na", "8f", 0.2386, 0.4201, 0.5012], ["Ru", "4e", 0, 0.2525, 0.25], ["Ru", "4e", 0, 0.9173, 0.25], ["O", "8f", 0.0979, 0.0852, 0.1473], ["O", "8f", 0.1438, 0.4004, 0.146], ["O", "8f", 0.1446, 0.2295, 0.6466]], "relaxed_in": "r²SCAN", "starting_structure": "a measured one from the Crystallography Open Database"}, "ground_state": {"method": "r²SCAN", "program": "dft", "energy_above_hull_meV_per_atom": 0, "magnetic_order": "antiferromagnetic"}, "notes_on_the_results": {"notes": ["The second strongest line, at 444 cm⁻¹, is 90% as strong as the strongest, so a small error could make them change places.", "The Born charges, as means over directions and each element's atoms, are 1.09 for Na, 3.74 for Ru and −1.97 for O. A line's dipole needn't follow from the mean Born charges, since their principal values run from 0.44 to 1.54 for Na, from 1.83 to 4.75 for Ru and from −3.53 to −0.79 for O.", "The remaining notes are on the crystal's structure and ground state.", "In its magnetic order, a distortion strains the crystal by up to 0.8% and shifts atoms by up to 0.05 Å, which is averaged out in the structure that is given.", "Without a U, the gap in r²SCAN of a compound with moments on an open d shell can be several times too narrow.", "The ground state leaves out spin–orbit coupling, which is strong on Ru, and can change or remove the moments, and with them the order and any gap."]}, "run_times": {"this_property": ["r²SCAN finite-difference Γ-point phonons with their ground state (48 atoms, 72 k-points, spin-polarised): 6.3 h on 16 vCPUs (Intel Xeon).", "r²SCAN single point with Berry-phase polarisation, 73 runs (48 atoms, 112 k-points, spin-polarised): 96 s to 8.8 min each on 16 vCPUs, summing to 5.3 h.", "HSE06 single point (48 atoms, 16 k-points, spin-polarised): 81 s on 16 vCPUs (AMD EPYC).", "HSE06 DFPT permittivity and Born charges with their ground state (48 atoms, 16 k-points, further k-points of its own for the field's response, spin-polarised): 40 min on 32 vCPUs (Intel Xeon).", "Together these used 207 vCPU-hours."]}}